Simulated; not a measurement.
{"formula": "YbMoO4Cl", "space_group": "P-1", "property": "effective masses", "method": {"name": "r²SCAN without spin–orbit coupling or phonons, as the bare bands' conductivity masses, averaged over each edge's carriers at 300 K", "program": "The DFT code and BoltzTraP2 26.3.1", "known_error": "We have no test on magnets or on bands as narrow as its electrons', whose masses depend strongly on the functional, and whose real carriers often hop as small polarons."}, "notes": ["A carrier's mass is the harmonic mean over directions.", "The distance to the next band is the least at one k-point, among the states within 0.1 eV of the edge.", "A density-of-states mass is that of one band with both spins which would hold as many carriers.", "Spin–orbit coupling on its heavy atoms can change the masses markedly.", "The moments are held in their order, which a real crystal may have lost at 300 K. Another order, even of nearly the same energy, can halve or double a heavy mass.", "Values are capped at 50 mₑ. A heavier mass is only rough, and the interpolation's noise can make it far too light.", "Coordinates of k are in the reciprocal axes of the conventional cell.", "The remaining notes are on the crystal's structure and ground state.", "r²SCAN binds trivalent Yb too weakly, by about 0.6 eV for each Yb atom beyond its usual error, and divalent YbCl₂ by 0.4, in our tests against measurement. It also puts Yb's filled 4f levels too high, which narrows the gap of a compound of divalent Yb or closes it.", "Beside the open 4f shell of trivalent Ce, Eu or Yb, the gap in r²SCAN usually opens at the 4f levels, and was 4 to 8 times too narrow in our tests on five oxides.", "r²SCAN can choose the wrong magnetic order, or give one to a crystal that really has none."], "caution": "Some of these results are doubtful; see the notes after them.", "structure": {"cell": {"a": 5.9, "b": 6.506, "c": 6.856, "alpha": 73.89, "beta": 77.69, "gamma": 70.92}, "sites": [["Yb", "2i", 0.2424, 0.2006, 0.3657], ["Mo", "2i", 0.3815, 0.356, 0.7643], ["O", "2i", 0.0944, 0.5201, 0.6989], ["O", "2i", 0.3608, 0.251, 0.0292], ["O", "2i", 0.4197, 0.4775, 0.3077], ["O", "2i", 0.475, 0.1312, 0.63], ["Cl", "2i", 0.0007, 0.9652, 0.2716]], "relaxed_in": "r²SCAN", "starting_structure": "a calculated one from the Materials Project"}, "values": {"electron_mass_mₑ": 44, "electron_masses_by_direction_mₑ": {"at 5° from [011]": 30, "at 12° from [01−1]": 49, "at 11° from the normal to the bc plane": "over 50"}, "electron_density_of_states_mass_mₑ": 17, "effective_density_of_conduction_states_at_300_K_per_cm3": 1.7e+21, "conduction_bottom_at": "Γ", "distance_to_the_next_conduction_band_of_its_spin_eV": 0.0, "distance_to_the_conduction_bottom_of_the_other_spin_eV": 2.78, "hole_mass_mₑ": 2.9, "hole_masses_by_direction_mₑ": {"along c": 1.0, "at 16° from a": 18, "at 8° from the normal to the ac plane": "over 50"}, "hole_density_of_states_mass_mₑ": 7.6, "effective_density_of_valence_states_at_300_K_per_cm3": 5.2e+20, "valence_top_at": "zone-boundary point k = (0, 0.5, 0)", "distance_to_the_next_valence_band_of_its_spin_eV": 0.03, "distance_to_the_valence_top_of_the_other_spin_eV": 0.0}, "ground_state": {"method": "r²SCAN", "program": "dft", "energy_above_hull_meV_per_atom": 0, "magnetic_order": "ferromagnetic", "kind_of_order_is_decided_in_this_method": false}, "notes_on_the_results": {"notes": ["Electrons, whose edge lies at Γ: 29.9 mₑ at 5° from [011], 49.1 at 12° from [01−1] and 69 at 11° from the normal to the bc plane, with a harmonic mean of 44.0. Their density-of-states mass, that of one band with both spins which would hold as many carriers as all their valleys do, is 16.7 mₑ. At the edge's own wavevector, the next band of its spin lies 0.09 eV higher. Among the states within 0.1 eV of the edge, that vertical distance falls to zero. The other spin's edge lies about 2.78 eV higher.", "The valence band comes within 0.02 eV of its top at Γ too.", "Holes, whose edge lies at the zone-boundary point k = (0, 0.5, 0): 1.04 mₑ along c, 18.5 at 16° from a and over 58 at 8° from the normal to the ac plane, with a harmonic mean of 2.91. Their band comes within 0.02 eV of that edge at Γ, where the gap counts as direct. Their density-of-states mass, that of one band with both spins which would hold as many carriers as all their valleys do, is 7.57 mₑ. At the edge's own wavevector, the next band of its spin lies 0.30 eV lower. Among the states within 0.1 eV of the edge, that vertical distance falls to about 0.03 eV. The other spin's edge lies at about the same level.", "HSE06 puts a band edge in another valley, so the masses may differ from these.", "The gap of these bands, 0.60 eV, is well under HSE06's, 3.53, so their edges may be other states than the real ones, or have other shapes.", "The remaining notes are on the crystal's structure and ground state.", "The crystal's relaxation began in space group C2/m with 14 atoms in the primitive cell, and didn't keep that symmetry.", "Learned potentials relaxed some other structures of this formula and put them higher, and DFT didn't calculate them, so one may still be lower.", "The magnetic order is undecided, since the lowest states are too close to rank with confidence."]}, "run_times": {"this_property": ["r²SCAN single point with band energies, 5 runs (14 atoms, 175 k-points, spin-polarised): from 1.9 min to 2.5 min (both of those: bands at 320 k-points) on 16 vCPUs (AMD EPYC), summing to 11 min.", "BoltzTraP2, band interpolation and Boltzmann transport (14 atoms, 11 bands, 656 irreducible k-points): 14 s on 4 vCPUs (AMD EPYC).", "Together these used 3.0 vCPU-hours."]}}